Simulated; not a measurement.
{"formula": "Mn2CuSb3", "space_group": "P-4m2", "property": "electric field gradients and quadrupole couplings", "method": {"name": "r²SCAN", "program": "dft", "known_error": "In our tests on 74 crystals, none a known magnet or with a U, 83 quadrupole couplings lay typically 10% from the measured ones, but small ones can be far off, and in four salts with nearly degenerate d orbitals Fe's Mössbauer splittings were mostly 1.6 to 3 times too large."}, "notes": ["The gradients are for atoms at rest. Vzz is the tensor's principal value of largest size. A coupling is the size of eQVzz/h, for the isotope's tabulated quadrupole moment Q (Stone, IAEA, INDC(NDS)-0833, 2021). A site's number counts its element's sites in the structure's order.", "Spin–orbit coupling is left out, which can move the gradients at and beside Sb. In our tests it moved some heavy elements' by next to nothing, and Bi's in Bi₂Se₃ by over half.", "The gradients are those of the magnetic state, whose order, uneven filling of the orbitals or slight distortion can give a site a gradient or an asymmetry that the structure's symmetry forbids. Where it makes a site's atoms differ, the largest is given. An NQR line leaves out the hyperfine field of that order, which would split it.", "The remaining notes are on the crystal's structure and ground state.", "r²SCAN can give a metal moments that are too large, or that the real one lacks, and can choose the wrong order.", "r²SCAN's large moments on Mn made several metals' volumes over 5% too large in our tests."], "caution": "Some of these results are doubtful; see the notes after them.", "structure": {"cell": {"a": 3.834, "c": 7.865}, "sites": [["Mn", "2g", 0, 0.5, 0.2608], ["Cu", "1a", 0, 0, 0], ["Sb", "1b", 0.5, 0.5, 0], ["Sb", "2g", 0, 0.5, 0.6273]], "relaxed_in": "r²SCAN", "starting_structure": "a calculated one from the Alexandria database"}, "values": {"sites": {"Mn": {"Vzz_1e21_V_per_m2": -1.81, "asymmetry": 0.34, "isotope": "55Mn", "quadrupole_coupling_size_MHz": 14.5, "highest_NQR_line_MHz": 4.24}, "Cu": {"Vzz_1e21_V_per_m2": 0.63, "asymmetry": 0.0, "Vzz_axis": "along c", "isotope": "63Cu", "quadrupole_coupling_size_MHz": 3.36, "highest_NQR_line_MHz": 1.68}, "Sb1": {"Vzz_1e21_V_per_m2": 4.96, "asymmetry": 0.0, "isotope": "121Sb", "quadrupole_coupling_size_MHz": 65.1, "highest_NQR_line_MHz": 19.5}, "Sb2": {"Vzz_1e21_V_per_m2": 5.28, "asymmetry": 0.75, "isotope": "121Sb", "quadrupole_coupling_size_MHz": 69.3, "highest_NQR_line_MHz": 19.1}}}, "ground_state": {"method": "r²SCAN", "program": "dft", "energy_above_hull_meV_per_atom": 161, "magnetic_order": "antiferromagnetic"}, "notes_on_the_results": {"notes": ["At Cu, a coarser mesh of k-points changes the gradient by 14%.", "By Löwdin's projections, Cu's d orbitals hold 9.76 electrons, and dxy + dx²−y² − (dxz + dyz)/2 − dz² is −0.05, with z along the axis of Vzz. These counts move charge from anions to cations, so they compare only between sites with like neighbours, and to about 0.03 electron. A positive imbalance makes Vzz more positive, but uneven p orbitals, which aren't counted, often outweigh it.", "At Mn, Sb1 and Sb2, a coarser mesh of k-points may change the gradient by up to a quarter, or by 0.04 × 10²¹ V/m² where it is small."]}, "run_times": {"this_property": ["r²SCAN single point with electric field gradients, 2 runs (6 atoms, spin-polarised): 43 s (1,568 k-points) and 4.2 min (3,388 k-points) on 16 vCPUs.", "r²SCAN single point (6 atoms, 784 k-points, spin-polarised): 2.8 min on 4 vCPUs (Intel Xeon).", "Together these used 90 vCPU-minutes."]}}